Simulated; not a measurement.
{"formula": "SrWO4", "space_group": "I4_1/a", "property": "the optical frequencies, with the atoms that move in each", "method": {"name": "lattice dynamics at Γ, starting from the crystal as relaxed in r²SCAN+D3", "program": "our DFT code", "run_in": "r²SCAN+D3", "as_run": ["Our DFT code calculated the vibrations at Γ by perturbation theory in r²SCAN+D3, for the relaxed crystal."], "in_general": "The harmonic frequencies at the zone centre of the primitive cell are calculated in the ground state's own method and magnetic order, for a metal or an insulator. They leave out the longitudinal shift, anharmonicity and the rest of the zone, so they can't show that a crystal is stable. Against 15 or more crystals' measurements, r²SCAN's and HSE06's highest frequency was typically 2 or 3% off, more if soft. Our DFT code gives the force constants, or VASP the forces on displaced atoms, from which our own scripts take them. The scripts impose the crystal's symmetry and the acoustic sum rule, and find the modes."}, "notes": ["Our DFT code calculated the vibrations at Γ by perturbation theory in r²SCAN+D3, for the relaxed crystal."], "structure": {"origin_choice": 2, "cell": {"a": 5.411, "c": 11.864}, "sites": [["Sr", "4a", 0, 0.25, 0.125], ["W", "4b", 0, 0.25, 0.625], ["O", "16f", 0.1428, 0.015, 0.7081]], "relaxed_in": "r²SCAN+D3", "starting_structure": "a calculated one from the Materials Project"}, "values": {"lowest_optical_vibration_at_Γ_in_cm⁻¹": 75, "highest_vibration_at_Γ_without_the_longitudinal_shift_in_cm⁻¹": 936}, "notes_on_the_results": {"notes": ["Optical vibrations at Γ in cm⁻¹, each with the element that has the largest share of its kinetic energy: 75 (79% W), 104 (×2, 67% W), 134 (×2, 81% O), 137 (×2, 80% Sr), 146 (70% Sr), 157 (×2, 55% Sr), 169 (93% Sr), 199 (100% O), 243 (100% O), 247 (×2, 92% O), 251 (90% O), 309 (×2, 91% O), 338 (100% O), 338 (99% O), 377 (97% O), 384 (×2, 95% O), 413 (98% O), 418 (100% O), 803 (90% O), 806 (×2, 88% O), 811 (×2, 88% O), 843 (87% O), 934 (100% O), 936 (100% O). In a polar crystal these are the transverse frequencies.", "Each element's frequency in cm⁻¹, if one of its atoms moved in every primitive cell, all in step, with the other atoms held, as a root mean square over sites and directions: Sr 142, W 304 and O 529. The root mean square of all the frequencies at Γ, with the three acoustic ones as zero, is 453 cm⁻¹."]}, "run_times": {"this_calculation": ["Our DFT code, r²SCAN+D3 DFPT Γ-point phonons with their ground state (12 atoms, 75 k-points): 38 s on 16 vCPUs (Intel Xeon)."]}}